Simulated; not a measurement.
{"formula": "Sr2MgPt", "space_group": "Cmcm", "property": "optical response and colour of a metal", "method": {"name": "r²SCAN", "program": "dft", "known_error": "In our tests on 21 metals, its reflectance near 633 nm missed the measured one by 4 percentage points in the median, but by 19 to 28 in copper, TiN and AuAl₂, and in an earlier test by 38 in VN."}, "notes": ["The spectrum is that of independent particles, without local fields or spin–orbit coupling. The free electrons' damping isn't calculated, but taken as 0.1 eV. The transitions between bands are smeared by 0.1 eV, and their lifetimes, which would smooth peaks and dips, are left out.", "A reflectance is a flat surface's at normal incidence, and the colour is that of its mirror reflection in daylight. They and ε are means over polarisations. The film is free-standing and has that mean ε, and the sunlight is AM1.5G. The sphere is far smaller than the wavelength, and a value for a range is a mean over photon energy.", "The lowest plasmon is taken as the first energy at which ε₁ rises through zero with an ε₂ under 2, or under 5 if that zero is sharp. The strongest peak of energy loss can lie far higher. Over 8 eV ε₁ often grazes zero, so the plasmon can be many eV wide, and another zero could have counted. Its energy hasn't been tested against measurement."], "structure": {"cell": {"a": 4.097, "b": 12.965, "c": 9.458}, "sites": [["Sr", "8f", 0, 0.139, 0.0654], ["Mg", "4c", 0, 0.4009, 0.25], ["Pt", "4c", 0, 0.772, 0.25]], "relaxed_in": "r²SCAN", "starting_structure": "a calculated one from the Open Quantum Materials Database"}, "values": {"unscreened_plasma_energy_of_free_electrons_eV": 3.07, "least_unscreened_plasma_energy_over_polarisations_eV": 2.96, "polarisation_of_plasmon_and_onset": "none, as they are those of the mean ε", "lowest_plasmon_eV": 8.57, "interband_onset_eV": null, "reflectance_percent": {"450 nm": 46, "550 nm": 51, "633 nm": 61, "650 nm": 61}, "permittivity_at_633_nm": {"ε1": -6.9, "ε2": 9.5}, "interband_ε2": {"0.5 eV": 49, "0.75 eV": 37, "1 eV": 27, "1.25 eV": 22, "1.5 eV": 17, "2 eV": 8.8, "3 eV": 4.9, "5 eV": 2.9}, "plasmonic_quality_−ε1/ε2_at_633_nm": 0.73, "colour_CIELAB": {"L*": 77, "a*": 6, "b*": 7, "C*": 9}, "sunlight_absorbed_by_an_opaque_piece_percent": 41, "daylight_through_a_10_nm_film_percent": 47, "width_of_hyperbolic_range_eV": 0.0, "absorption_of_a_small_sphere_in_water_um2_per_um3": {"400 to 700 nm": 37, "700 to 1350 nm": 7.3}, "mean_interband_ε2_from_800_to_2500_nm": 29}, "ground_state": {"method": "r²SCAN", "program": "dft", "energy_above_hull_meV_per_atom": 92, "magnetic_order": "none"}, "notes_on_the_results": {"notes": ["The free electrons' plasma energy is 3.07 eV (3.1 along a, 3.2 along b and 3.0 along c). With the transitions between bands, the lowest plasmon lies at 8.57 eV, where the mean ε₁ rises through zero and ε₂, with the free electrons' part, is 0.99.", "Up to 8 eV, the mean ε₂ of the transitions between bands has a local peak of 3.9 at 5.5 eV. It is already over 1 at 0.3 eV, the lowest energy that is looked at, so no onset is given. A clear window, in which it stays under 1 just above the plasmon, is looked for only where the plasmon lies under 5 eV.", "At 633 nm, by axis, ε is −6.3 + 12i along a, −9.5 + 8.8i along b and −5.0 + 7.7i along c. Depending on the polarisation, it reflects 59% along a, 68% along b and 56% along c, a contrast of 12 points.", "Between 0.5 and 5 eV, a small sphere of it in water absorbs with its most prominent peak at 4.84 eV, where its cross-section for each volume is 114 μm² per μm³ and ε is −1.7 + 2.6i for the polarisation that absorbs most. The sphere's plasmon needs ε₁ near −3.5 and a small ε₂.", "From 3.09 eV to 4.38 eV, ε₁ is negative for one polarisation and positive for another, and that is the widest of several such stretches. But to count as hyperbolic it has to be larger in size than ε₂ in both, and no such range is 0.05 eV wide. Within that stretch it comes nearest at 3.42 eV, where ε is −2.3 + 6.0i along a, −1.2 + 5.4i along b and 2.0 + 5.3i along c."]}, "run_times": {"this_property": ["r²SCAN single point with independent-particle optics (8 atoms, 288 k-points, 144-point k-mesh for the optics, 148 bands, k·p interpolation between the k-points): 2.7 min on 4 vCPUs (Intel Xeon)."]}}